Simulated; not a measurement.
{"formula": "CuFeCrS4", "space_group": "P4_122", "property": "plasma frequency and Fermi velocity", "method": {"name": "r²SCAN", "program": "The DFT code and BoltzTraP2 26.3.1", "known_error": "In our tests on 28 metals, its plasma frequencies missed the measured ones by 13% in the median and were mostly too high, most of all in the magnets Fe and FeSn, at 1.7 and 2.6 times the measured."}, "notes": ["BoltzTraP2 interpolated the bands from 337 irreducible k-points. The sums over the Fermi surface are at 300 K, without spin–orbit coupling. The plasma frequency is Drude's, unscreened. All electrons are taken to have one mean free path λ, which isn't calculated. Correlations that make electrons heavier are left out.", "These are the figures of the magnetic order that is given, and can change much with that order.", "The remaining notes are on the crystal's structure and ground state.", "r²SCAN can give a metal moments that are too large, or that the real one lacks, and can choose the wrong order."], "caution": "Some of these results are doubtful; see the notes after them.", "structure": {"cell": {"a": 6.877, "c": 9.713}, "sites": [["Cu", "4c", 0.2441, 0.2441, 0.375], ["Fe", "4a", 0, 0.2523, 0], ["Cr", "4b", 0.5, 0.2504, 0], ["S", "8d", 0.0177, 0.2427, 0.7621], ["S", "8d", 0.2436, 0.4839, 0.9958]], "relaxed_in": "r²SCAN", "starting_structure": "a calculated one from the Open Quantum Materials Database"}, "values": {"plasma_frequency_eV": 0.33, "rms_fermi_velocity_1e5_m_per_s": 1.0, "resistivity_times_mean_free_path_1e-16_ohm_m2": 505, "lowest_plasma_frequency_eV": 0.33, "highest_plasma_frequency_eV": 0.34, "resistivity_times_mean_free_path_along_best_axis_1e-16_ohm_m2": 482, "resistivity_times_mean_free_path_along_worst_axis_1e-16_ohm_m2": 518}, "ground_state": {"method": "r²SCAN", "program": "dft", "energy_above_hull_meV_per_atom": 42, "magnetic_order": "antiferromagnetic"}, "notes_on_the_results": {"notes": ["The plasma frequency is 0.33 eV in the ab plane and 0.34 along c, with a root mean square of 0.33. On their own k-mesh, these sums have 0.068 states per eV and atom at the Fermi level.", "The resistivity times λ is 518 × 10⁻¹⁶ Ω m² in the ab plane and 482 along c, with a harmonic mean of 505.", "In this method it has few carriers, whose number rests on a slight overlap of the bands, so these figures are only rough.", "The remaining notes are on the crystal's structure and ground state.", "In its magnetic order, a distortion shifts atoms by up to 0.03 Å, which is averaged out in the structure that is given.", "The ground state's bands, in r²SCAN, touch or overlap only slightly, and that functional can close a real gap."]}, "run_times": {"this_property": ["r²SCAN single point with band energies, 8 runs (28 atoms, 192 k-points, spin-polarised): from 2.5 min (bands at 48 k-points) to 4.7 min (bands at 160 k-points) on 16 vCPUs (AMD EPYC), summing to 33 min.", "BoltzTraP2, band interpolation and Boltzmann transport, 3 runs (28 atoms, 16 bands): from 3 s (48 irreducible k-points) to 5 s (141 irreducible k-points) on 4 vCPUs (AMD EPYC), summing to 11 s.", "Together these used 8.9 vCPU-hours."]}}